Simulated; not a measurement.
{"formula": "Ca3Al2P4", "space_group": "C2/c", "property": "dielectric response", "method": {"name": "r²SCAN perturbation theory, at 0 K", "program": "dft", "known_error": "In our tests against measurements, in r²SCAN, electronic permittivities of main-group and closed-shell compounds were typically 4% too high (65 crystals), and static ones under 20 were 4% off (85, mostly measured at room temperature)."}, "notes": ["The indices and the reflectance, at normal incidence, hold well below the gap and above the vibrations, and the polarisability is by Clausius and Mossotti's relation. A single permittivity is a mean over directions, and the single index and the reflectance follow from the mean electronic permittivity. The principal indices are listed lowest first, and the birefringence is their spread.", "Tensors have x along a and y in the plane of a and b, and a Born tensor is that of the atom at its site's listed position, with a row for each direction of the field. An element's sites are numbered in the structure's order.", "The listed frequencies are harmonic, at Γ and transverse, with each degenerate set given once. Stability away from Γ wasn't calculated.", "The remaining notes are on the crystal's structure and ground state.", "The gap in r²SCAN is typically 20 to 30% too narrow, by our tests."], "values": {"static_permittivity": 16.6, "electronic_permittivity": 7.69, "ionic_permittivity": 8.88, "refractive_index": 2.77, "principal_refractive_indices": [2.696, 2.789, 2.832], "birefringence": 0.135, "reflectance_below_the_gap": 0.221, "electronic_polarisability_Å3_per_formula_unit": 33.0, "static_permittivity_tensor": [[13.8, 0, -0.5], [0, 14.4, 0], [-0.5, 0, 21.5]], "electronic_permittivity_tensor": [[7.45, 0, -0.24], [0, 8.02, 0], [-0.24, 0, 7.6]], "born_charges_e": [{"site": "Ca1", "mean": 2.27, "tensor": [[2.86, 0, 0.05], [0, 1.77, 0], [-0.3, 0, 2.17]]}, {"site": "Ca2", "mean": 2.46, "tensor": [[2.42, 0.23, 0], [0.26, 2.78, 0.09], [0.06, 0.15, 2.17]]}, {"site": "Al", "mean": 2.25, "tensor": [[1.93, 0.11, -0.26], [0.39, 2.63, -0.35], [-0.22, 0.04, 2.19]]}, {"site": "P1", "mean": -2.96, "tensor": [[-3.25, 0.13, -0.06], [0.02, -3.19, 0.22], [-0.04, 0.15, -2.45]]}, {"site": "P2", "mean": -2.88, "tensor": [[-2.54, 0.06, 0.3], [-0.05, -3.11, 0.22], [0.35, 0.27, -3.0]]}], "infrared_active_frequencies_cm-1": [95, 107, 129, 133, 150, 157, 165, 177, 194, 203, 219, 225, 236, 236, 251, 263, 311, 322, 373, 374, 390, 403, 410, 416], "permittivity_that_each_adds": [3.31, 0.02, 0.07, 0.0, 0.0, 0.06, 0.18, 0.67, 0.31, 0.05, 0.75, 0.06, 0.53, 0.07, 0.66, 0.19, 0.38, 0.08, 0.09, 0.09, 0.39, 0.48, 0.43, 0.0], "other_optical_frequencies_cm-1": [82, 102, 122, 144, 146, 147, 154, 168, 175, 181, 184, 189, 204, 210, 237, 245, 248, 269, 284, 317, 327, 335, 343, 392, 409, 423, 435], "highest_polar_longitudinal_frequency_cm-1": 456}, "structure": {"cell": {"a": 12.635, "b": 9.821, "c": 6.46, "beta": 90.41}, "sites": [["Ca", "4e", 0, 0.0986, 0.25], ["Ca", "8f", 0.1206, 0.3709, 0.972], ["Al", "8f", 0.2036, 0.124, 0.5891], ["P", "8f", 0.1137, 0.3282, 0.4763], ["P", "8f", 0.1558, 0.0859, 0.936]], "relaxed_in": "r²SCAN", "starting_structure": "a calculated one from the Materials Project"}, "ground_state": {"method": "r²SCAN", "program": "dft", "energy_above_hull_meV_per_atom": 0, "magnetic_order": "none"}, "notes_on_the_results": {"notes": ["Of the 8.88 that the ions add to the mean permittivity, 3.31 comes from the vibration at 95 cm⁻¹ (kinetic energy 77% Ca and 18% P) and 0.75 from that at 219 cm⁻¹ (42% Ca, 41% P and 18% Al). The polar vibrations' mean frequency, weighted by what each adds and taken over inverse squares, is 137 cm⁻¹.", "The lowest optical vibration's kinetic energy is 99% Ca, and the highest one's 50% Al and 49% P.", "The structure's symmetry forbids piezoelectricity."]}, "run_times": {"this_property": ["r²SCAN DFPT Γ-point phonons, permittivity and Born charges with their ground state (18 atoms, 48 k-points, 96-point k-mesh for the field's response in a reduced basis): 6.2 min on 16 vCPUs (AMD EPYC)."]}}